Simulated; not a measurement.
{"series": "Core levels of the products of the adsorption of EtOH on hydroxylated crystalline oxides", "what_changes": "the oxide", "about": "These values are gathered from the members' own records, and the series may have further members that aren't given here. A pair of members is compared in the methods that have both. The methods disagree on it if two put it in opposite orders, each by more than any stated margin, and it's otherwise too close to tell if one is within that margin. Signs are counted likewise. A percentage is null where the mean size is within the margin. Agreement between methods doesn't show that they're right.", "quantities": [{"quantity": "O 1s binding energy from the clean face's vacuum level, in eV", "methods_and_checks": ["Plane-wave PAW DFT in VASP 6.6.1, as the difference of total energies with and without a core hole, corrected on a surface for the hole's periodic images. Each functional takes the same structure, which r²SCAN+rVV10 in our DFT code relaxed, mostly from a learned potential's proposal. Each element's binding energies are tied to one measured line, so the functionals' agreement on their size shows little, and it's their changes between members that test them. The runs have a frozen core, and on our test molecules r²SCAN's 2p shifts of Al, Si, P and S were on average 6 to 7% larger than all-electron PySCF's, by up to 0.6 eV, and some metals' were off by as large a share or more. A small shift whose initial- and final-state parts nearly cancel can be off by a larger one. A member with unlike atoms of an element gives the sort that its note names. Unless the quantity names an element, that atom can be of another element from one member to the next, as the one that binds comes first. Outside metals each face has its own zero, its vacuum level, so a change of binding energy between faces includes that of their potentials, and spectra wouldn't show it as it stands. Members can differ in their site and coverage, and their own records have the known errors."], "members": [{"member": "hydroxylated wurtzite ZnO(0001), with 5.6 bridging OH per nm²", "note": "1s of O in C2H5O, bonded to C, and to Zn of the surface; its own record has a doubt", "r²SCAN": 533.98, "HSE06": 533.89, "PBEsol": 534.16}, {"member": "hydroxylated bixbyite Y₂O₃(111), with 3.1 bridging OH per nm²", "note": "1s of O in C2H5O, bonded to C, and to Y of the surface; its sort is unchecked against measurements", "r²SCAN": 534.11, "HSE06": 534.03, "PBEsol": 534.3}], "agreement": {"margin": 0.1, "all methods": {"on_each_member's_sign": {"agree": 2, "disagree": 0}, "on_each_pair's_order": {"agree": 1, "disagree": 0}}, "HSE06 against r²SCAN": {"on_each_member's_sign": {"agree": 2, "disagree": 0}, "on_each_pair's_order": {"agree": 1, "disagree": 0}, "mean_difference": -0.085, "mean_absolute_difference_as_percent_of_the_mean_size": 0.0, "mean_absolute_difference_in_changes_between_members_as_percent_of_their_mean_size": 7.7}, "PBEsol against r²SCAN": {"on_each_member's_sign": {"agree": 2, "disagree": 0}, "on_each_pair's_order": {"agree": 1, "disagree": 0}, "mean_difference": 0.185, "mean_absolute_difference_as_percent_of_the_mean_size": 0.0, "mean_absolute_difference_in_changes_between_members_as_percent_of_their_mean_size": 7.7}}}, {"quantity": "shift from free EtOH's O bonded to H and C, in eV", "methods_and_checks": ["Plane-wave PAW DFT in VASP 6.6.1, as the difference of total energies with and without a core hole, corrected on a surface for the hole's periodic images. Each functional takes the same structure, which r²SCAN+rVV10 in our DFT code relaxed, mostly from a learned potential's proposal. Each element's binding energies are tied to one measured line, so the functionals' agreement on their size shows little, and it's their changes between members that test them. The runs have a frozen core, and on our test molecules r²SCAN's 2p shifts of Al, Si, P and S were on average 6 to 7% larger than all-electron PySCF's, by up to 0.6 eV, and some metals' were off by as large a share or more. A small shift whose initial- and final-state parts nearly cancel can be off by a larger one. A member with unlike atoms of an element gives the sort that its note names. Unless the quantity names an element, that atom can be of another element from one member to the next, as the one that binds comes first. Outside metals each face has its own zero, its vacuum level, so a change of binding energy between faces includes that of their potentials, and spectra wouldn't show it as it stands. Members can differ in their site and coverage, and their own records have the known errors."], "members": [{"member": "hydroxylated wurtzite ZnO(0001), with 5.6 bridging OH per nm²", "note": "1s of O in C2H5O, bonded to C, and to Zn of the surface; counted from free EtOH's O bonded to H and C; its own record has a doubt", "r²SCAN": -4.79, "HSE06": -4.87, "PBEsol": -4.67}, {"member": "hydroxylated bixbyite Y₂O₃(111), with 3.1 bridging OH per nm²", "note": "1s of O in C2H5O, bonded to C, and to Y of the surface; counted from free EtOH's O bonded to H and C; its sort is unchecked against measurements", "r²SCAN": -4.66, "HSE06": -4.74, "PBEsol": -4.54}], "agreement": {"margin": 0.1, "all methods": {"on_each_member's_sign": {"agree": 2, "disagree": 0}, "on_each_pair's_order": {"agree": 1, "disagree": 0}}, "HSE06 against r²SCAN": {"on_each_member's_sign": {"agree": 2, "disagree": 0}, "on_each_pair's_order": {"agree": 1, "disagree": 0}, "mean_difference": -0.08, "mean_absolute_difference_as_percent_of_the_mean_size": 1.7, "mean_absolute_difference_in_changes_between_members_as_percent_of_their_mean_size": 0.0}, "PBEsol against r²SCAN": {"on_each_member's_sign": {"agree": 2, "disagree": 0}, "on_each_pair's_order": {"agree": 1, "disagree": 0}, "mean_difference": 0.12, "mean_absolute_difference_as_percent_of_the_mean_size": 2.5, "mean_absolute_difference_in_changes_between_members_as_percent_of_their_mean_size": 0.0}}}, {"quantity": "C 1s binding energy from the clean face's vacuum level, in eV", "methods_and_checks": ["Plane-wave PAW DFT in VASP 6.6.1, as the difference of total energies with and without a core hole, corrected on a surface for the hole's periodic images. Each functional takes the same structure, which r²SCAN+rVV10 in our DFT code relaxed, mostly from a learned potential's proposal. Each element's binding energies are tied to one measured line, so the functionals' agreement on their size shows little, and it's their changes between members that test them. The runs have a frozen core, and on our test molecules r²SCAN's 2p shifts of Al, Si, P and S were on average 6 to 7% larger than all-electron PySCF's, by up to 0.6 eV, and some metals' were off by as large a share or more. A small shift whose initial- and final-state parts nearly cancel can be off by a larger one. A member with unlike atoms of an element gives the sort that its note names. Unless the quantity names an element, that atom can be of another element from one member to the next, as the one that binds comes first. Outside metals each face has its own zero, its vacuum level, so a change of binding energy between faces includes that of their potentials, and spectra wouldn't show it as it stands. Members can differ in their site and coverage, and their own records have the known errors."], "members": [{"member": "hydroxylated wurtzite ZnO(0001), with 5.6 bridging OH per nm²", "note": "1s of C in C2H5O, bonded to 2 H, O and C; its own record has a doubt", "r²SCAN": 289.47, "HSE06": 289.49, "PBEsol": 289.44}, {"member": "hydroxylated bixbyite Y₂O₃(111), with 3.1 bridging OH per nm²", "note": "1s of C in C2H5O, bonded to 2 H, O and C; its sort is unchecked against measurements", "r²SCAN": 290.21, "HSE06": 290.22, "PBEsol": 290.21}], "agreement": {"margin": 0.1, "all methods": {"on_each_member's_sign": {"agree": 2, "disagree": 0}, "on_each_pair's_order": {"agree": 1, "disagree": 0}}, "HSE06 against r²SCAN": {"on_each_member's_sign": {"agree": 2, "disagree": 0}, "on_each_pair's_order": {"agree": 1, "disagree": 0}, "mean_difference": 0.015, "mean_absolute_difference_as_percent_of_the_mean_size": 0.0, "mean_absolute_difference_in_changes_between_members_as_percent_of_their_mean_size": 1.4}, "PBEsol against r²SCAN": {"on_each_member's_sign": {"agree": 2, "disagree": 0}, "on_each_pair's_order": {"agree": 1, "disagree": 0}, "mean_difference": -0.015, "mean_absolute_difference_as_percent_of_the_mean_size": 0.0, "mean_absolute_difference_in_changes_between_members_as_percent_of_their_mean_size": 4.1}}}, {"quantity": "shift from free EtOH's C bonded to 2 H, O and C, in eV", "methods_and_checks": ["Plane-wave PAW DFT in VASP 6.6.1, as the difference of total energies with and without a core hole, corrected on a surface for the hole's periodic images. Each functional takes the same structure, which r²SCAN+rVV10 in our DFT code relaxed, mostly from a learned potential's proposal. Each element's binding energies are tied to one measured line, so the functionals' agreement on their size shows little, and it's their changes between members that test them. The runs have a frozen core, and on our test molecules r²SCAN's 2p shifts of Al, Si, P and S were on average 6 to 7% larger than all-electron PySCF's, by up to 0.6 eV, and some metals' were off by as large a share or more. A small shift whose initial- and final-state parts nearly cancel can be off by a larger one. A member with unlike atoms of an element gives the sort that its note names. Unless the quantity names an element, that atom can be of another element from one member to the next, as the one that binds comes first. Outside metals each face has its own zero, its vacuum level, so a change of binding energy between faces includes that of their potentials, and spectra wouldn't show it as it stands. Members can differ in their site and coverage, and their own records have the known errors."], "members": [{"member": "hydroxylated wurtzite ZnO(0001), with 5.6 bridging OH per nm²", "note": "1s of C in C2H5O, bonded to 2 H, O and C; counted from free EtOH's C bonded to 2 H, O and C; its own record has a doubt", "r²SCAN": -2.88, "HSE06": -2.89, "PBEsol": -2.91}, {"member": "hydroxylated bixbyite Y₂O₃(111), with 3.1 bridging OH per nm²", "note": "1s of C in C2H5O, bonded to 2 H, O and C; counted from free EtOH's C bonded to 2 H, O and C; its sort is unchecked against measurements", "r²SCAN": -2.13, "HSE06": -2.16, "PBEsol": -2.14}], "agreement": {"margin": 0.1, "all methods": {"on_each_member's_sign": {"agree": 2, "disagree": 0}, "on_each_pair's_order": {"agree": 1, "disagree": 0}}, "HSE06 against r²SCAN": {"on_each_member's_sign": {"agree": 2, "disagree": 0}, "on_each_pair's_order": {"agree": 1, "disagree": 0}, "mean_difference": -0.02, "mean_absolute_difference_as_percent_of_the_mean_size": 0.8, "mean_absolute_difference_in_changes_between_members_as_percent_of_their_mean_size": 2.7}, "PBEsol against r²SCAN": {"on_each_member's_sign": {"agree": 2, "disagree": 0}, "on_each_pair's_order": {"agree": 1, "disagree": 0}, "mean_difference": -0.02, "mean_absolute_difference_as_percent_of_the_mean_size": 0.8, "mean_absolute_difference_in_changes_between_members_as_percent_of_their_mean_size": 2.7}}}, {"quantity": "shift from free EtOH's C bonded to 3 H and C, in eV", "methods_and_checks": ["Plane-wave PAW DFT in VASP 6.6.1, as the difference of total energies with and without a core hole, corrected on a surface for the hole's periodic images. Each functional takes the same structure, which r²SCAN+rVV10 in our DFT code relaxed, mostly from a learned potential's proposal. Each element's binding energies are tied to one measured line, so the functionals' agreement on their size shows little, and it's their changes between members that test them. The runs have a frozen core, and on our test molecules r²SCAN's 2p shifts of Al, Si, P and S were on average 6 to 7% larger than all-electron PySCF's, by up to 0.6 eV, and some metals' were off by as large a share or more. A small shift whose initial- and final-state parts nearly cancel can be off by a larger one. A member with unlike atoms of an element gives the sort that its note names. Unless the quantity names an element, that atom can be of another element from one member to the next, as the one that binds comes first. Outside metals each face has its own zero, its vacuum level, so a change of binding energy between faces includes that of their potentials, and spectra wouldn't show it as it stands. Members can differ in their site and coverage, and their own records have the known errors."], "members": [{"member": "hydroxylated wurtzite ZnO(0001), with 5.6 bridging OH per nm²", "note": "1s of C in C2H5O, bonded to 3 H and C; counted from free EtOH's C bonded to 3 H and C; its own record has a doubt", "r²SCAN": -2.48, "HSE06": -2.46, "PBEsol": -2.54}, {"member": "hydroxylated bixbyite Y₂O₃(111), with 3.1 bridging OH per nm²", "note": "1s of C in C2H5O, bonded to 3 H and C; counted from free EtOH's C bonded to 3 H and C; its sort is unchecked against measurements", "r²SCAN": -1.69, "HSE06": -1.68, "PBEsol": -1.73}], "agreement": {"margin": 0.1, "all methods": {"on_each_member's_sign": {"agree": 2, "disagree": 0}, "on_each_pair's_order": {"agree": 1, "disagree": 0}}, "HSE06 against r²SCAN": {"on_each_member's_sign": {"agree": 2, "disagree": 0}, "on_each_pair's_order": {"agree": 1, "disagree": 0}, "mean_difference": 0.015, "mean_absolute_difference_as_percent_of_the_mean_size": 0.7, "mean_absolute_difference_in_changes_between_members_as_percent_of_their_mean_size": 1.3}, "PBEsol against r²SCAN": {"on_each_member's_sign": {"agree": 2, "disagree": 0}, "on_each_pair's_order": {"agree": 1, "disagree": 0}, "mean_difference": -0.05, "mean_absolute_difference_as_percent_of_the_mean_size": 2.4, "mean_absolute_difference_in_changes_between_members_as_percent_of_their_mean_size": 2.5}}}, {"quantity": "shift from the substrate's own line, of a surface atom that the species has changed, in eV", "methods_and_checks": ["Plane-wave PAW DFT in VASP 6.6.1, as the difference of total energies with and without a core hole, corrected on a surface for the hole's periodic images. Each functional takes the same structure, which r²SCAN+rVV10 in our DFT code relaxed, mostly from a learned potential's proposal. Each element's binding energies are tied to one measured line, so the functionals' agreement on their size shows little, and it's their changes between members that test them. The runs have a frozen core, and on our test molecules r²SCAN's 2p shifts of Al, Si, P and S were on average 6 to 7% larger than all-electron PySCF's, by up to 0.6 eV, and some metals' were off by as large a share or more. A small shift whose initial- and final-state parts nearly cancel can be off by a larger one. A member with unlike atoms of an element gives the sort that its note names. Unless the quantity names an element, that atom can be of another element from one member to the next, as the one that binds comes first. Outside metals each face has its own zero, its vacuum level, so a change of binding energy between faces includes that of their potentials, and spectra wouldn't show it as it stands. Members can differ in their site and coverage, and their own records have the known errors."], "members": [{"member": "hydroxylated wurtzite ZnO(0001), with 5.6 bridging OH per nm²", "note": "2p3/2 of surface Zn bonded to 3 O, and to O of the species; its own record has a doubt. Its polar slab has a field that, by a PBEsol test of one ending, lowers the top's lines against the substrate's own by roughly 0.2 eV, which can be most of a shift.", "r²SCAN": 0.1, "HSE06": 0.15, "PBEsol": 0.05}, {"member": "hydroxylated bixbyite Y₂O₃(111), with 3.1 bridging OH per nm²", "note": "3d5/2 of surface Y bonded to 5 O, and to O of the species; its sort is unchecked against measurements", "r²SCAN": 0.17, "HSE06": 0.19, "PBEsol": 0.13}], "agreement": {"margin": 0.1, "all methods": {"on_each_member's_sign": {"agree": 1, "disagree": 0, "too_close_to_tell": 1}, "on_each_pair's_order": {"agree": 0, "disagree": 0, "too_close_to_tell": 1}}, "HSE06 against r²SCAN": {"on_each_member's_sign": {"agree": 1, "disagree": 0, "too_close_to_tell": 1}, "on_each_pair's_order": {"agree": 0, "disagree": 0, "too_close_to_tell": 1}, "mean_difference": 0.035, "mean_absolute_difference_as_percent_of_the_mean_size": 25.9, "mean_absolute_difference_in_changes_between_members_as_percent_of_their_mean_size": null}, "PBEsol against r²SCAN": {"on_each_member's_sign": {"agree": 1, "disagree": 0, "too_close_to_tell": 1}, "on_each_pair's_order": {"agree": 0, "disagree": 0, "too_close_to_tell": 1}, "mean_difference": -0.045, "mean_absolute_difference_as_percent_of_the_mean_size": 33.3, "mean_absolute_difference_in_changes_between_members_as_percent_of_their_mean_size": null}}}]}